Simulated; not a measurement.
{"formula": "GeF4", "space_group": "I4/mmm", "property": "electric field gradients and quadrupole couplings", "method": {"name": "r²SCAN+rVV10", "program": "dft", "known_error": "In our tests on 74 crystals, 83 quadrupole couplings of various elements lay typically 10% from the measured ones, and within 25% four times in five, though small ones can be far off."}, "notes": ["The gradients are for atoms at rest. Vzz is the tensor's principal value of largest size. A coupling is the size of eQVzz/h, for the isotope's tabulated quadrupole moment Q (Stone, IAEA, INDC(NDS)-0833, 2021). A site's number counts its element's sites in the structure's order.", "The remaining notes are on the crystal's structure and ground state.", "The gap of a halide in r²SCAN+rVV10 is typically 25 to 35% too narrow, by our tests."], "values": {"sites": {"Ge": {"Vzz_1e21_V_per_m2": -21.6, "asymmetry": 0.0, "Vzz_axis": "along c (towards a neighbouring F)", "isotope": "73Ge", "quadrupole_coupling_size_MHz": 102, "highest_NQR_line_MHz": 17.1}, "F1": {"Vzz_1e21_V_per_m2": 20.8, "asymmetry": 0.15}, "F2": {"Vzz_1e21_V_per_m2": 20.0, "asymmetry": 0.0}}}, "structure": {"cell": {"a": 3.763, "c": 7.856}, "sites": [["Ge", "2a", 0, 0, 0], ["F", "4c", 0, 0.5, 0], ["F", "4e", 0, 0, 0.2158]], "relaxed_in": "r²SCAN+rVV10", "starting_structure": "a calculated one from the Alexandria database"}, "ground_state": {"method": "r²SCAN+rVV10", "program": "dft", "energy_above_hull_meV_per_atom": 18, "magnetic_order": "none"}, "notes_on_the_results": {"notes": ["By Löwdin's projections, Ge's p orbital along the axis of Vzz holds 0.46 electrons, and the two across it 0.44 each on average. These counts move charge from anions to cations, so they compare only between sites with like neighbours, and to about 0.03 electron. In our tests an imbalance of under 0.2 electron followed the gradient poorly.", "The remaining notes are on the crystal's structure and ground state.", "The crystal lies 18 meV per atom above another structure of this formula, one from our own calculations in space group Cmce."]}, "run_times": {"this_property": ["r²SCAN+rVV10 single point with electric field gradients (5 atoms, 800 k-points): 6 s on 4 vCPUs (Intel Xeon).", "r²SCAN+rVV10 single point (5 atoms, 800 k-points): 6 s on 4 vCPUs (Intel Xeon).", "Together these used 48 vCPU-seconds."]}}